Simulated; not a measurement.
{"formula": "Sr2In2O5", "space_group": "Ima2", "property": "orbital make-up of the electronic states", "method": {"name": "r²SCAN, with Löwdin's projections of the states", "program": "our DFT code", "known_error": "In our tests on 61 crystals, our DFT code and VASP agreed within 0.05 eV on a centre and 1 point on a share nine times in ten, but another choice of orbitals often changes a share by 10 to 60% of itself, and typically moves a centre by 0.1 eV, or by 0.3 for an early metal's d and 0.7 for a metal's p."}, "notes": ["Our DFT code projects the states on free atoms' orbitals, made orthogonal by Löwdin's method, and our own script averages over energy, so counts and shares are approximate.", "A shell's centre is the mean energy of the middle 80% of its filled states, over all its element's atoms, and its marks are the means around their 10% and 90% points. Its count includes its share of the bonds, so a formally empty shell has one too.", "What a shell has below the lowest energy that is counted, as in the 2s bands of N, O and F, is left out, so its count can be short.", "Energies are from the valence-band top, and states are counted down to −12 eV, or −17 for In 5s. A shell may have gaps between its marks, so its centre is a mean and needn't be a level. Weight in a distant band can pull a mark far out, and the centre too.", "The shares of the highest filled and the lowest empty state are means over any states that are degenerate with them. Those within 0.3 eV can differ, since a flatter band nearby can outweigh that state.", "The empty d shell of Sr is projected on for the shares, and not for the counts.", "The d shell of Sr is wide enough to take in part of the neighbours' states, so its weight in the filled states can be too high.", "These states are calculated without spin–orbit coupling, which would split In 5p.", "The remaining notes are on the crystal's structure and ground state.", "The gap of an oxide of Zn, Cd, In or tetravalent Sn in r²SCAN is often half the real one."], "caution": "Some of these results are doubtful; see the notes after them.", "values": {"filled_shells": {"In 5s": {"electrons_per_atom": 0.6, "centre_eV": -5.31, "lower_mark_eV": -6.9, "upper_mark_eV": -3.7}, "In 5p": {"electrons_per_atom": 0.8, "centre_eV": -3.23, "lower_mark_eV": -4.5, "upper_mark_eV": -2.0}, "O 2p": {"electrons_per_atom": 5.1, "centre_eV": -2.18, "lower_mark_eV": -4.3, "upper_mark_eV": -1.1}}, "shares_within_0.3_eV_of_the_valence_band_top_percent": {"O 2p": 92, "In 5p": 1, "the rest": 7}, "shares_within_0.3_eV_of_the_conduction_band_bottom_percent": {"In 5s": 29, "O 2p": 16, "In 5p": 2, "Sr 4d": 1, "the rest": 52}, "shares_of_the_highest_filled_state_percent": {"O 2p": 92, "the rest": 7}, "shares_of_the_lowest_empty_state_percent": {"In 5s": 30, "O 2p": 12, "the rest": 57}}, "structure": {"cell": {"a": 15.86, "b": 6.066, "c": 5.836}, "sites": [["Sr", "8c", 0.107, 0.0251, 0], ["In", "4a", 0, 0, 0.4864], ["In", "4b", 0.25, 0.5634, 0.028], ["O", "4b", 0.25, 0.6177, 0.3858], ["O", "8c", 0.0162, 0.7441, 0.2403], ["O", "8c", 0.1385, 0.0781, 0.4435]], "relaxed_in": "r²SCAN", "starting_structure": "a measured one from the Crystallography Open Database"}, "ground_state": {"method": "r²SCAN", "program": "our DFT code", "energy_above_hull_meV_per_atom": 47, "magnetic_order": "none"}, "notes_on_the_results": {"notes": ["The rest of the states lies in shells that aren't named, such as most elements' outer s, or in no orbital, as between the atoms. At the conduction-band bottom it is so large that the named shells are a poor description. Most metals' empty p shells aren't projected on, so their neighbours' counts and shares take in part of that weight."]}, "run_times": {"this_property": ["Our DFT code, r²SCAN single point with density of states, 2 runs (18 atoms, 5×5×5 k-mesh, 10×10×10 k-mesh for the density of states): 42 to 59 s each on 16 vCPUs (AMD EPYC).", "Of these, the runs added for the analysis of the shells used 11 vCPU-minutes.", "Of these, the runs added for the analysis of the band edges used 16 vCPU-minutes."]}}